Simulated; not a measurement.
{"formula": "WMoSe4", "space_group": "P-6m2", "property": "quasiparticle band gap", "method": {"name": "G₀W₀ from r²SCAN, without phonons or spin–orbit coupling, but for the values that name the coupling", "program": "dft", "known_error": "In our tests on nine chalcogenides, nitrides and silicides of early transition metals, G₀W₀ from r²SCAN missed the measured gap by 0.15 eV on average, and was usually too wide."}, "notes": ["For the gap with spin–orbit coupling, each band edge is moved as the coupling moves it in r²SCAN.", "The DFT code gives the quasiparticle levels, and our own scripts extrapolate them in plane waves and k-points and interpolate them onto a denser mesh of k-points.", "Coordinates of k are in the reciprocal axes of the conventional cell."], "structure": {"cell": {"a": 3.305, "c": 13.125}, "sites": [["W", "1a", 0, 0, 0], ["Mo", "1d", "1/3", "2/3", 0.5], ["Se", "2h", "1/3", "2/3", 0.1267], ["Se", "2i", "2/3", "1/3", 0.3737]], "relaxed_in": "r²SCAN+rVV10", "starting_structure": "a calculated one from the Open Quantum Materials Database"}, "values": {"band_gap_eV": 1.37, "gap_type": "indirect", "valence_top_at": "Γ", "conduction_bottom_at": "near k = (0.19, 0.18, 0)", "least_direct_gap_eV": 1.68, "least_direct_gap_at": "H", "numerical_error_eV": 0.07, "quasiparticle_weight_at_valence_top": 0.75, "quasiparticle_weight_at_conduction_bottom": 0.76, "gap_between_the_same_states_in_r²SCAN_eV": 1.06, "gap_between_the_same_states_with_bare_exchange_eV": 5.5, "band_gap_with_spin_orbit_eV": 1.29, "least_direct_gap_with_spin_orbit_eV": 1.42}, "measured": ["Measured on Mo0.5W0.5Se2 (monolayer, P63/mmc): optical gap 1.57 eV (monolayer, 300 K, photoluminescence).", "Measured on Mo0.5W0.5Se2 (monolayer, P63/mmc): optical gap 1.65 eV (monolayer, 12 K, photoluminescence).", "Measured on MoWSe4 (alloy, P63/mmc): smallest direct gap 1.6 eV (80 K, reflectance).", "Measured on MoWSe4 (alloy, P63/mmc): smallest direct gap 1.56 eV (optical absorption at room temperature)."], "ground_state": {"method": "r²SCAN+rVV10", "program": "dft", "energy_above_hull_meV_per_atom": 3, "band_gap_eV": 1.03, "band_gap_with_spin_orbit_eV": 0.96, "magnetic_order": "none"}, "notes_on_the_results": {"notes": ["G₀W₀ starts from r²SCAN without rVV10, whose gap on this structure is 1.05 eV.", "On 200 k-points, with the screening and the empty bands cut off at 100 eV, G₀W₀'s gap is an unconverged 1.30 eV. Extrapolating the mesh, from 96 and 200 points, changes that by +0.01 eV. Extrapolating the basis, by runs with harder PAW files and cutoffs of up to 260 eV on a coarser mesh, and by a remainder that is fitted to higher cutoffs in small cells, changes it by +0.06 eV. An edge lies between the mesh's points, where the correction is interpolated. The numerical error is about ±0.07 eV, mostly from the basis.", "The remaining notes are on the crystal's structure and ground state.", "The crystal's relaxation began in space group Amm2 with 6 atoms in the primitive cell, and ended within 0.03 Å of the higher symmetry of space group P-6m2."]}, "run_times": {"this_property": ["G₀W₀@r²SCAN quasiparticle energies with their ground state, 2 runs (6 atoms, 328 bands, 100 eV screening cutoff): 29 s (96 k-points) and 75 s (200 k-points) on 16 vCPUs (AMD EPYC).", "G₀W₀@r²SCAN quasiparticle energies with their ground state, 4 runs (6 atoms, 9 k-points): from 17 s (328 bands, 100 eV screening cutoff) to 98 s (1,235 bands, 260 eV screening cutoff) on 4 vCPUs, summing to 2.7 min.", "r²SCAN+rVV10 single point with band energies, 2 runs (6 atoms, 96 k-points): 10 s (bands at 3 k-points) and 19 s (bands at 69 k-points) on 4 vCPUs (AMD EPYC).", "r²SCAN single point, 2 runs (6 atoms): 6 s (96 k-points) and 13 s (363 k-points) on 4 vCPUs (AMD EPYC).", "r²SCAN single point with band energies, 4 runs (6 atoms, 96 k-points): from 9 s (bands at 3 k-points) to 16 s (bands at 56 k-points) on 4 vCPUs (AMD EPYC), summing to 51 s.", "r²SCAN+SOC single point with band energies (6 atoms, 96 k-points, with a search for the band edges over many further k-points): 16 s on 16 vCPUs (AMD EPYC).", "Together these used 49 vCPU-minutes."]}}